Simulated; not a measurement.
{"series": "The resistivity of Y in place of an atom in conductors for wiring", "what_changes": "the conductor, and the site in a compound", "about": "These values are gathered from the members' own records, and the series may have further members that aren't given here. A pair of members is compared in the methods that have both. The methods disagree on it if two put it in opposite orders, each by more than any stated margin, and it's otherwise too close to tell if one is within that margin. Signs are counted likewise. A percentage is null where the mean size is within the margin. Agreement between methods doesn't show that they're right.", "quantities": [{"quantity": "the added resistivity in the dilute limit, in µΩ·cm per at.%, as a mean over directions", "methods_and_checks": ["The cold residual resistivity of a lone relaxed defect, by plane-wave PAW DFT, with no spin–orbit coupling. This method passed its lab check on elemental metals. The main method differed from the measured residual resistivities of 67 solutes and vacancies, in 12 elemental metals, by 30% on average, where our limit for passing is 35%. The 6 vacancies were off by a factor of 1.6 on average (5 too high), and the 12 solutes in cobalt by a factor of 1.6 on average (11 too low). The worst was a magnetic solute, too low by a factor of 4.9 in r²SCAN, but within a quarter in three other functionals. The main method differed from 6 less certain values, among them Ru's only two, by a factor of 2.3 on average. We found no measurement for Rh, Ir or a compound."], "members": [{"member": "Cu: Y on the Cu site", "r²SCAN": 8.43, "PBEsol": 8.53, "RPBE": 7.89, "LAK": 8.21}, {"member": "Ir: Y on the Ir site", "note": "Its r²SCAN energy of formation is about 0.3 eV lower than in the small cell, and so may not have converged. Spin–orbit coupling, which these values lack, raises the small cell's by 16%.", "r²SCAN": 3.73, "PBEsol": 3.64, "RPBE": 3.69, "LAK": 3.9}, {"member": "Mo: Y on the Mo site", "note": "Its r²SCAN energy of formation is about 0.3 eV lower than in the small cell, and so may not have converged.", "r²SCAN": 3.1, "PBEsol": 2.78, "RPBE": 2.92, "LAK": 3.7}, {"member": "Rh: Y on the Rh site", "note": "Its r²SCAN energy of formation is about 0.3 eV lower than in the small cell, and so may not have converged.", "r²SCAN": 3.09, "PBEsol": 3.11, "RPBE": 3.11, "LAK": 3.13}, {"member": "Ru: Y on the Ru site", "r²SCAN": 6.78, "PBEsol": 6.86, "RPBE": 6.78, "LAK": 6.76}, {"member": "Ta: Y on the Ta site", "r²SCAN": 4.23, "PBEsol": 3.72, "RPBE": 4.06, "LAK": 5.11}, {"member": "Al: Y on the Al site", "r²SCAN": 4.98, "PBEsol": 4.56, "RPBE": 4.36, "LAK": 5.03}, {"member": "Co: Y on the Co site"}, {"member": "Nb: Y on the Nb site", "r²SCAN": 3.75, "PBEsol": 3.44, "RPBE": 3.7, "LAK": 4.32}, {"member": "W: Y on the W site", "note": "Spin–orbit coupling, which these values lack, raises the small cell's by 46%.", "r²SCAN": 4.51, "PBEsol": 3.82, "RPBE": 4.16, "LAK": 5.67}]}]}